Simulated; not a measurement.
{"formula": "Ti5Rh4Ga", "space_group": "P4/mmm", "property": "optical response and colour of a metal", "method": {"name": "r²SCAN", "program": "dft", "known_error": "In our tests on 21 metals, its reflectance near 633 nm missed the measured one by 4 percentage points in the median, but by 19 to 28 in copper, TiN and AuAl₂, and in an earlier test by 38 in VN."}, "notes": ["The spectrum is that of independent particles, without local fields or spin–orbit coupling. The free electrons' damping isn't calculated, but taken as 0.1 eV. The transitions between bands are smeared by 0.1 eV, and their lifetimes, which would smooth peaks and dips, are left out.", "A reflectance is a flat surface's at normal incidence, and the colour is that of its mirror reflection in daylight. They and ε are means over polarisations. The film is free-standing and has that mean ε, and the sunlight is AM1.5G. The sphere is far smaller than the wavelength, and a value for a range is a mean over photon energy. The dip is the lowest clear local minimum from 390 to 750 nm, and its place is only rough.", "These are the figures of the magnetic order that is given, and can change much with that order. The plasma energy and colour can be far off if the moments are false.", "The lowest plasmon is taken as the first energy at which ε₁ rises through zero with an ε₂ under 2, or under 5 if that zero is sharp. The strongest peak of energy loss can lie far higher. Over 8 eV ε₁ often grazes zero, so the plasmon can be many eV wide, and another zero could have counted. Its energy hasn't been tested against measurement."], "caution": "The crystal's structure or ground state is in some doubt; see the notes after the results.", "values": {"unscreened_plasma_energy_of_free_electrons_eV": 4.52, "least_unscreened_plasma_energy_over_polarisations_eV": 2.94, "polarisation_of_plasmon_and_onset": "across c", "lowest_plasmon_eV": 12.37, "interband_onset_eV": null, "reflectance_percent": {"450 nm": 46, "550 nm": 45, "633 nm": 49, "650 nm": 49}, "permittivity_at_633_nm": {"ε1": 1.6, "ε2": 16}, "dip_in_reflectance": {"wavelength_nm": 540, "reflectance_percent": 45}, "interband_ε2": {"0.5 eV": 83, "0.75 eV": 50, "1 eV": 30, "1.25 eV": 22, "1.5 eV": 18, "2 eV": 16, "3 eV": 17, "5 eV": 11}, "colour_CIELAB": {"L*": 74, "a*": 2, "b*": 0, "C*": 2}, "sunlight_absorbed_by_an_opaque_piece_percent": 42, "daylight_through_a_10_nm_film_percent": 28, "width_of_hyperbolic_range_eV": 0.0, "absorption_of_a_small_sphere_in_water_um2_per_um3": {"400 to 700 nm": 12, "700 to 1350 nm": 6.3}, "mean_interband_ε2_from_800_to_2500_nm": 36}, "structure": {"cell": {"a": 3.198, "c": 14.589}, "sites": [["Ti", "1a", 0, 0, 0], ["Ti", "2g", 0, 0, 0.1986], ["Ti", "2g", 0, 0, 0.3963], ["Rh", "2h", 0.5, 0.5, 0.0998], ["Rh", "2h", 0.5, 0.5, 0.3002], ["Ga", "1d", 0.5, 0.5, 0.5]], "relaxed_in": "r²SCAN", "starting_structure": "a calculated one from the Alexandria database"}, "ground_state": {"method": "r²SCAN", "program": "dft", "energy_above_hull_meV_per_atom": 81, "magnetic_order": "ferromagnetic", "kind_of_order_is_decided_in_this_method": false}, "notes_on_the_results": {"notes": ["The free electrons' plasma energy is 4.52 eV (5.1 across c and 2.9 along c). The plasmon is given for light polarised across c, where the crystal conducts best. That polarisation's ε₁ first rises through zero at 1.88 eV, but with an ε₂ of 15 that is too damped to count as a plasmon. The lowest zero that is sharp, or has little loss, is the plasmon at 12.37 eV.", "Up to 8 eV, the mean ε₂ of the transitions between bands has a local peak of 22 at 3.5 eV. For light polarised across c, the ε₂ of the transitions between bands is already over 1 at 0.3 eV, the lowest energy that is looked at, so no onset is given. A clear window, in which it stays under 1 just above the plasmon, is looked for only where the plasmon lies under 5 eV.", "At 633 nm, depending on the polarisation, it reflects 47% across c and 52% along c, a contrast of 5 points.", "The absorption of a small sphere of it in water has no strong, clear peak between 0.5 and 5 eV, but rises to 46 μm² per μm³ by 5 eV. The sphere's plasmon needs ε₁ near −3.5 and a small ε₂.", "From 1.55 eV to 1.87 eV, ε₁ is negative for one polarisation and positive for another, and that is the widest of several such stretches. But to count as hyperbolic it has to be larger in size than ε₂ in both, and no such range is 0.05 eV wide. Within that stretch it comes nearest at 1.82 eV, where ε is −0.73 + 15i across c and 0.99 + 21i along c.", "The remaining notes are on the crystal's structure and ground state.", "The magnetic order is undecided, since the lowest states are too close to rank with confidence. DFT often gives a metal weak moments that the real one lacks, so this one's may not be real."]}, "run_times": {"this_property": ["r²SCAN single point with independent-particle optics (10 atoms, 576 k-points, 288-point k-mesh for the optics, 168 bands, k·p interpolation between the k-points, spin-polarised): 2.8 min on 4 vCPUs (AMD EPYC)."]}}